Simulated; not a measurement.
{"formula": "YAlO3", "space_group": "Pnma", "property": "relaxed structure and ground state", "method": {"name": "r²SCAN", "program": "VASP 6.6.1", "in_general": "The crystal is relaxed with density functional theory in VASP, a plane-wave PAW code, using r²SCAN, a meta-GGA functional, with spin. DFT starts from a learned potential's guess (PET-MAD or PET-OMat) where that lies near the starting structure, and from the starting structure too where the guess goes far. A few collinear magnetic orders are tried wherever a moment survives, and the relaxation keeps the starting symmetry unless such an order lowers it. All this is at 0 K, for perfectly ordered crystals, without zero-point energy, spin–orbit coupling, a Hubbard U or long-range dispersion forces. VASP gives the energies, forces and stresses, and our own optimiser moves the atoms and the cell, with the stress corrected for the finite cutoff."}, "structure": {"cell": {"a": 5.324, "b": 7.376, "c": 5.18}, "sites": [["Y", "4c", 0.0525, 0.25, 0.4881], ["Al", "4a", 0, 0, 0], ["O", "4c", 0.4786, 0.25, 0.5835], ["O", "8d", 0.2067, 0.544, 0.7064]], "relaxed_in": "r²SCAN", "starting_structure": "a calculated one from the Materials Project", "before_relaxation": {"space_group": "Pnma", "cell": {"a": 5.317, "b": 7.372, "c": 5.176}, "sites": [["Y", "4c", 0.0523, 0.25, 0.4881], ["Al", "4a", 0, 0, 0], ["O", "4c", 0.4787, 0.25, 0.5832], ["O", "8d", 0.2066, 0.5439, 0.7063]]}}, "values": {"volume_Å3_per_atom": 10.17, "density_g_per_cm3": 5.35, "formation_energy_eV_per_atom": -3.648, "cohesive_energy_eV_per_atom": 6.88, "band_gap_eV": 6.25, "least_direct_gap_eV": 6.27, "magnetic_order": "none"}, "notes_on_the_results": {"notes": ["Relaxed YAlO₃: space group Pnma, 20 atoms in the primitive cell, 10.17 Å³ per atom, 5.35 g/cm³", "Neighbours: Y has 8 O at 2.25 to 2.58 Å [1 more O at 2.99 Å]. Al has 6 O (2 at 1.90, 2 at 1.91 and 2 at 1.92 Å) [AlO₆ octahedron]. O1 has 2 Al at 1.90 Å (153° apart) and 2 Y at 2.25 and 2.32 Å. O2 has 2 Al at 1.91 and 1.92 Å (152° apart) and 3 Y (1 at 2.29, 1 at 2.47 and 1 at 2.58 Å). The shortest Y–Al distance is 3.01 Å, Y–Y 3.63 Å and Al–Al 3.69 Å.", "Formation energy: −3.648 eV per atom, from hcp Y (space group P6_3/mmc, ferromagnetic in r²SCAN, unlike the real metal; the moments lower it by about 40 meV per atom), fcc Al (space group Fm-3m) and O₂ molecules.", "Magnetism: no moments survive from a start with parallel spins.", "Band gap (r²SCAN): 6.25 eV, indirect, from Γ to a point near k = (0, 0, 0.13). At their nearest, the two edges' k-points lie 0.16 Å⁻¹ apart. The least direct gap is 6.27 eV, at Γ. Here k is in the reciprocal axes of the conventional cell."]}, "run_times": {"this_calculation": ["VASP, r²SCAN single point, 2 runs (20 atoms): 4.5 min (96 k-points) and 5.7 min (24 k-points, spin-polarised, light settings) on 4 vCPUs.", "The learned potential PET-OMat, finite-difference Hessian to precondition DFT's relaxation (20 atoms): 14 s on 4 vCPUs (Intel Xeon).", "VASP, r²SCAN relaxation (20 atoms, 24 k-points, 2 steps): 2.1 min on 16 vCPUs (AMD EPYC).", "VASP, r²SCAN single point with band energies (20 atoms, 54 k-points, bands at 92 k-points): 9.4 min on 16 vCPUs (AMD EPYC).", "Together these used 3.8 vCPU-hours."]}}